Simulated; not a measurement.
{"formula": "SrGe(BO3)2", "space_group": "R-3", "property": "lattice thermal conductivity", "of": {"temperature_K": 300}, "method": {"name": "the phonons' Boltzmann equation with three-phonon, four-phonon and isotope scattering, and wave-like tunnelling between branches, on forces from r²SCAN", "program": "The DFT code, phono3py 4.13 and FourPhonon 1.3, with our own scripts for the force constants", "known_error": "In our test of r²SCAN near 300 K on 44 crystals that are bonded in three dimensions, it lay typically 13% above single crystals' measured values and 50% above polycrystals', and one in ten was off by a factor of 2."}, "notes": ["The crystal is taken as perfectly ordered, and any mixing of its elements on one kind of site, as in a solid solution, would usually lower the conductivity, and greatly if their masses differ widely.", "The conductivity is a mean over directions, for the perfect lattice as it is at 0 K, whether or not that survives to this temperature.", "The force constants were fitted to the forces in 142 randomly displaced supercells, with Born charges found by perturbation theory with r²SCAN.", "The strongest bonds set the cubic forces' share, which says little of a loosely held atom.", "The carriers' medians are weighted by the heat that each mode carries, and that of the free path needn't be the product of the other two. These medians follow whichever modes still carry the heat, so more scattering can raise them.", "Branches are counted from the lowest at each wavevector.", "The phonons' mesh has 1,089 wavevectors, and a listed mode's share of the heat is that of all its equivalent wavevectors together. The modes nearest Γ also stand for the longer waves that the mesh misses, so their shares, and those of the lowest frequencies, depend on the mesh.", "Tunnelling between branches is in the conductivity, and is left out of the shares of the heat and of the medians.", "Wavevectors q are in the reciprocal axes of the conventional cell.", "The remaining notes are on the crystal's structure and ground state.", "The gap in r²SCAN is typically 20 to 30% too narrow, by our tests."], "structure": {"cell": {"a": 4.78, "c": 16.407}, "sites": [["Sr", "3a", 0, 0, 0], ["Ge", "3b", 0, 0, 0.5], ["B", "6c", 0, 0, 0.2292], ["O", "18f", 0.02, 0.4158, 0.9008]], "relaxed_in": "r²SCAN", "starting_structure": "a calculated one, made by putting other elements into a structure from the Materials Project or the Crystallography Open Database and relaxing it with the learned potential PET-OMat"}, "values": {"conductivity_W_per_m_K": 9.8, "conductivity_by_axis_W_per_m_K": {"a": 11, "b": 11, "c": 6.6}, "isotopically_pure_conductivity_W_per_m_K": 9.9, "conductivity_in_100_nm_grains_W_per_m_K": 6.1, "conductivity_by_axis_within_one_100_nm_grain_W_per_m_K": {"a": 7.3, "b": 7.3, "c": 3.8}, "frequency_below_which_heat_is_carried_in_100_nm_grains_cm-1": {"50%": 97, "90%": 242}, "percent_of_heat_by_the_lowest_three_branches_in_100_nm_grains": 62, "lattice_thermal_diffusivity_mm2_per_s": 4.1, "isochoric_heat_capacity_MJ_per_m3_K": 2.38, "heat_carriers": {"median_free_path_nm": 49, "median_speed_km_per_s": 3.7, "median_lifetime_ps": 12, "percent_of_heat_capacity_that_carries_half_the_heat": 0.92}, "frequency_below_which_heat_is_carried_cm-1": {"50%": 72, "90%": 198}, "percent_of_heat_by_frequency_cm-1": {"0 to 50": 24, "50 to 100": 43, "100 to 150": 14, "150 to 200": 10, "200 to 250": 4, "250 to 300": 1, "over 300": 4}, "percent_of_heat_by_branch": {"1": 23, "2": 25, "3": 27, "4": 4, "5": 7, "6": 5, "7 to 30": 9}, "modes_that_carry_the_most_heat": [{"branch": 3, "at": "q = (1/11, 0, 0)", "equivalent_wavevectors": 6, "frequency_cm-1": 62, "speed_km_per_s": 8.2, "lifetime_ps": 31, "percent_of_heat": 8.4}, {"branch": 3, "at": "q = (0, 0, 1/3)", "equivalent_wavevectors": 2, "frequency_cm-1": 38, "speed_km_per_s": 5.5, "lifetime_ps": 91, "percent_of_heat": 3.8}, {"branch": 2, "at": "q = (1/11, 0, 0)", "equivalent_wavevectors": 6, "frequency_cm-1": 38, "speed_km_per_s": 5.1, "lifetime_ps": 31, "percent_of_heat": 3.4}, {"branch": 3, "at": "q = (0, 1/11, 1/3)", "equivalent_wavevectors": 6, "frequency_cm-1": 67, "speed_km_per_s": 7.4, "lifetime_ps": 17, "percent_of_heat": 3.2}, {"branch": 1, "at": "q = (1/11, 0, 1/3)", "equivalent_wavevectors": 6, "frequency_cm-1": 34, "speed_km_per_s": 3.6, "lifetime_ps": 64, "percent_of_heat": 3.0}, {"branch": 2, "at": "q = (1/11, 0, 1/3)", "equivalent_wavevectors": 6, "frequency_cm-1": 36, "speed_km_per_s": 4.6, "lifetime_ps": 38, "percent_of_heat": 2.9}, {"branch": 3, "at": "q = (1/11, 0, 1/3)", "equivalent_wavevectors": 6, "frequency_cm-1": 73, "speed_km_per_s": 7.5, "lifetime_ps": 14, "percent_of_heat": 2.7}, {"branch": 2, "at": "q = (0, 1/11, 1/3)", "equivalent_wavevectors": 6, "frequency_cm-1": 45, "speed_km_per_s": 5.5, "lifetime_ps": 24, "percent_of_heat": 2.5}], "heat_capacity_weighted_anharmonic_linewidth_percent_of_frequency": 1.3, "cubic_forces_at_classical_thermal_displacements_percent_of_harmonic": 13, "four_phonon_percent_of_heat_carrying_phonons_scattering": 6, "tunnelling_percent_of_conductivity": 3}, "ground_state": {"method": "r²SCAN", "program": "dft", "energy_above_hull_meV_per_atom": 14, "magnetic_order": "none"}, "notes_on_the_results": {"notes": ["The conductivity would be 6% higher without four-phonon scattering, and 1% lower in the relaxation-time approximation.", "Our own correction for the longest sound waves, which phono3py's mesh samples poorly, gives 14% of the conductivity.", "The grains' walls are taken to scatter every phonon. The conductivity in grains includes 0.24 W/(m K) of tunnelling, which was calculated again with the walls' scattering added to the modes' widths. The values by axis within one grain include tunnelling.", "By the fitted force constants, the lowest optical mode at Γ is 130 cm⁻¹, moving the atoms mostly perpendicular to c, with 65% of its kinetic energy on Sr, 21% on O and 12% on Ge; and the lowest mode of the waves that double the cell, at q = (0, 1/2, 1), is 81 cm⁻¹, moving the atoms mostly perpendicular to c, with 68% of its kinetic energy on Sr, 15% on O and 14% on Ge. A mode can be low because its atoms are heavy, so these shares needn't show which atom is held most loosely.", "A separate calculation of its harmonic spectrum, by frozen waves, found no imaginary mode at its own wavevectors."]}, "run_times": {"this_property": ["Drawing of randomly displaced supercells: 2 s on 4 vCPUs (AMD EPYC).", "r²SCAN single point, 140 runs: from 7 s (30 atoms, 6 k-points) to 22 s (50 atoms, 2×2×2 k-mesh) on 4 vCPUs (AMD EPYC), summing to 33 min.", "r²SCAN single point, 6 runs (50 atoms, 12 k-points): 5 to 11 s each on 16 vCPUs (AMD EPYC), summing to 51 s.", "r²SCAN DFPT permittivity and Born charges with their ground state (10 atoms, 98 k-points, further k-points of its own for the field's response): 9 s on 16 vCPUs (AMD EPYC).", "phono3py and FourPhonon, phonon Boltzmann transport with three-phonon scattering and randomly sampled four-phonon processes, after a fit of force constants to given forces (10 atoms, 1,089 three-phonon q-points): 5.4 min on 16 vCPUs (AMD EPYC).", "Together these used 3.9 vCPU-hours."]}}